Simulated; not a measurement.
{"formula": "SrMn4O8", "space_group": "C2/m", "property": "magnetic ground state among collinear orders", "method": {"name": "r²SCAN+U (U = 1.7 eV on Mn)", "program": "dft", "known_error": "On oxides and halides with a U in our tests, it told rightly whether a magnet has a net moment or is an antiferromagnet in 158 of 184, missed measured ordered moments by 0.3 μB on average, and gave an order to 10 of 11 that really have none. Its competing phases and elements may have used one too. Put on one zero, their energies agreed within 0.13 meV per atom in nine of ten, but about one magnetic run in fifty ended in another state."}, "notes": ["The moments are spins alone, and a site's is that within a sphere whose radius is about 0.4 of its atom's shortest bond.", "A label such as Mn1 counts that element's sites, in the structure's order.", "In our tests on oxides, the gap in r²SCAN with a U missed measured ones by 0.5 eV on average, and was about as often too wide as too narrow."], "caution": "Some of these results are doubtful; see the notes after them.", "structure": {"cell": {"a": 10.613, "b": 5.684, "c": 7.637, "beta": 128.12}, "sites": [["Sr", "2a", 0, 0, 0], ["Mn", "4h", 0, 0.2515, 0.5], ["Mn", "4i", 0.2589, 0, 0.5158], ["O", "4i", 0.0269, 0, 0.3559], ["O", "4i", 0.4806, 0, 0.6529], ["O", "8j", 0.2309, 0.2414, 0.3192]], "relaxed_in": "r²SCAN+U (U = 1.7 eV on Mn)", "starting_structure": "a calculated one from the Alexandria database"}, "values": {"magnetic_order": "ferromagnetic", "kind_of_order_is_decided_in_this_method": false, "net_moment_μB_per_formula_unit": 14.0, "magnetisation_T": 0.9, "site_moments_μB": {"Mn1": 3.36, "Mn2": 2.67, "O1": -0.04, "O2": -0.04, "O3": 0.04}, "list_of_orders": [{"order": "spins opposed in none of the Mn1–Mn1 pairs at 2.83 Å, none of the Mn2–Mn2 pairs at 2.85 Å and all at 5.84 Å", "energy_meV_per_magnetic_atom": 0.0}, {"order": "parallel spins", "energy_meV_per_magnetic_atom": 0}, {"order": "spins opposed in none of the Mn1–Mn1 pairs at 2.83 Å, half of the Mn2–Mn2 pairs at 2.85 Å and none at 5.84 Å", "energy_meV_per_magnetic_atom": 1.3}, {"order": "spins opposed in all of the Mn1–Mn1 pairs at 2.83 Å, half of the Mn2–Mn2 pairs at 2.85 Å and none at 5.84 Å", "energy_meV_per_magnetic_atom": 2.7}]}, "ground_state": {"method": "r²SCAN+U", "program": "dft", "energy_above_hull_meV_per_atom": 28}, "notes_on_the_results": {"notes": ["By their coarse meshes of k-points, the list's energies can be several meV off.", "The magnetic order is undecided, since the lowest states are too close to rank with confidence. One of them has opposed spins and no net moment, and the values are for another.", "This is the lowest state found from 22 collinear starts. The list's distances and energies, per Mn, are from rougher runs with fewer k-points, on the structure relaxed from parallel spins. With the full k-points, and relaxed only where that promised a gain, the best other state lies within 0.1 meV per Mn of it. The gap depends on the order: in r²SCAN+U and on the same k-points, another state, with opposed spins and no net moment, has a gap that is 0.09 eV wider. In the rougher runs, an opposed order at +1.3 meV per Mn has a gap in r²SCAN+U that is 0.35 eV wider than parallel spins'. The list leaves out further states, from +1.3 up.", "The electrons with a U may settle in several states, and this is the lowest that a search found in this cell."]}}